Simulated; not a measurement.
{"formula": "TlGaTe2", "space_group": "I4/mcm", "property": "sound speeds, the Debye temperature, and rough estimates of the thermal conductivity", "method": {"name": "Christoffel's equation for sound, starting from the crystal as relaxed in OFR2", "program": "VASP 6.6.1", "run_in": "OFR2", "by_quantity": ["Debye temperature, longitudinal speed of sound, transverse speed of sound: OFR2, from the elastic constants"], "in_general": "The elastic constants, from strained cells in the ground state's own method, give the speeds and the Debye temperature. Cahill's model gives the conductivity of a glass, and Slack's formula a rough one for the crystal, with no scattering calculated and the anharmonicity guessed from Poisson's ratio. In our test on 51 measured crystals, with r²SCAN's elastic constants, Slack's was typically off by a factor of 2.6, either way. The ground state's own program gives the stresses. Our own scripts fit the elastic constants to them, and apply the published formulas."}, "structure": {"cell": {"a": 8.42, "c": 6.813}, "sites": [["Tl", "4a", 0, 0, 0.25], ["Ga", "4b", 0, 0.5, 0.25], ["Te", "8h", 0.1701, 0.6701, 0]], "relaxed_in": "OFR2", "starting_structure": "a measured one from the Crystallography Open Database"}, "values": {"longitudinal_sound_speed_of_a_polycrystal_in_km/s": 2.63, "shear_sound_speed_of_a_polycrystal_in_km/s": 1.47, "Debye_mean_of_the_sound_speeds_in_km/s": 1.62, "highest_sound_speed_in_any_direction_in_km/s": 3.11, "lowest_sound_speed_in_any_direction_in_km/s": 1.23, "acoustic_impedance_of_a_polycrystal_in_MRayl": 19.1, "Debye_temperature_from_the_elastic_constants_in_K": 155, "least_lattice_thermal_conductivity_at_300_K_by_Cahill's_model_in_W/(m_K)": 0.31, "lattice_thermal_conductivity_at_300_K_by_Slack's_formula_in_W/(m_K)": 1.5}, "notes_on_the_results": {"notes": ["Sound, from the elastic constants by VASP's OFR2: in a polycrystal 2.63 km/s lengthwise and 1.47 in shear, from a bulk modulus of 29.5 GPa, a shear modulus of 15.7 GPa and a density of 7.28 g/cm³. Its acoustic impedance is 19.1 MRayl.", "The three waves' speeds in km/s are 2.43, 1.51 and 1.38 along a; 3.11, 1.51 and 1.51 along c. Over all directions they range from 1.23 to 3.11.", "Debye temperature: 155 K, from a mean speed of 1.62 km/s, which is over the single crystal's directions and weights the slowest waves most.", "Cahill's model gives 0.31 W/(m K) at 300 K for the conductivity that its lattice would have as a glass, which is roughly the least that it could have.", "Slack's formula gives 1.5 W/(m K) at 300 K, for 8 atoms in the primitive cell and a Grüneisen parameter of 1.62, which is only guessed from Poisson's ratio, 0.27. No scattering of phonons was calculated."]}, "run_times": {"this_calculation": ["The learned potential PET-OMat, finite-difference Hessian to precondition DFT's relaxation, 5 runs (8 atoms): 8 to 13 s each on 4 vCPUs (Intel Xeon), summing to 54 s.", "VASP, OFR2 relaxation in a fixed cell for the elastic constants, 5 runs (8 atoms, 6×6×6 k-mesh): from 2.9 min (2 steps) to 7.4 min (3 steps) on 16 vCPUs, summing to 27 min.", "Together these used 7.2 vCPU-hours."]}}